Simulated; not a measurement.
{"title": "H• breaking the Si–Ge dimer bond of (*Ge)(*GeF)(*Si)SiF, from the Si side, on Si₀.₅Ge₀.₅(100)-(2×1), with one F on each dimer atom, at site 2", "sort": "a radical's attack on a dimer bond", "process": "chemical etching, by neutral molecules or atoms in a vacuum, with no ions, light or solvent", "equation": "(*Ge)(*GeF)(*Si)SiF + H(g) → (*Ge)(*Si)SiHF + *GeF•", "notation": "A star marks an atom that is bound to the rest of the solid, a dot a dangling bond, and (g) one molecule or atom in the gas.", "surface": "Si₀.₅Ge₀.₅(100)-(2×1), with one F on each dimer atom. It was made from the H-ended face, with F in place of each H.", "molecules": ["H, hydrogen atom"], "series": [{"series": "A radical breaks one of a surface atom's bonds (the surface: Si₀.₅Ge₀.₅(100)-(2×1), with one F on each dimer atom; the site: 2; the bond: to *GeF (a dimer bond); the atom's end groups: F; the atom's bonds to the solid: 3; the atom that the radical attacks: the reacting one)", "what_changes": "the etchant", "here": "H"}, {"series": "A radical breaks one of a surface atom's bonds (the etchant: H; the surface: Si₀.₅Ge₀.₅(100)-(2×1), with one F on each dimer atom; the site: 2; the atom's end groups: F; the atom's bonds to the solid: 3; the atom that the radical attacks: the reacting one; the kind of bond: one to the solid)", "what_changes": "the bond", "here": "to *GeF (a dimer bond)"}, {"series": "A radical breaks one of a surface atom's bonds (the etchant: H; the atom's end groups: F; the atom's bonds to the solid: 3; the atom that the radical attacks: the reacting one; the kind of bond: one to the solid)", "what_changes": "the surface and its site, and where an atom has unlike bonds the one that breaks", "here": "Si₀.₅Ge₀.₅(100)-(2×1), with one F on each dimer atom; site 2; (*Ge)(*GeF)(*Si)SiF; bond to *GeF (a dimer bond)"}, {"series": "A radical breaks one of a surface atom's bonds (the etchant: H; the surface: Si₀.₅Ge₀.₅(100)-(2×1), with one F on each dimer atom; the site: 2; the atom's end groups at first: F; the atom that the radical attacks: the reacting one; the kind of bond: one to the solid; the earlier steps' gas: F₂)", "what_changes": "the number of earlier steps on that atom, and where an atom has unlike bonds the one that breaks", "here": "0, (*Ge)(*GeF)(*Si)SiF, bond to *GeF (a dimer bond)"}, {"series": "A radical breaks one of a surface atom's bonds (the etchant: H; the surface: Si₀.₅Ge₀.₅(100)-(2×1), with one X on each dimer atom; the site: atom 49, (*Ge)(*GeX)(*Si)SiX; the bond: to *GeX (a dimer bond); the atom's end groups: X; the atom's bonds to the solid: 3; the atom that the radical attacks: the reacting one)", "what_changes": "the halogen X", "here": "F"}], "method": {"slab": "The slab was cut from the bulk crystal, with 7 atomic layers and an H-capped back. The lowest 2 layers and their H are held. For this record DFT relaxed all but the 32 held atoms of the slab's 80 (Ge₂₈Si₂₈H₁₆F₈), in a periodic cell of 11.07 by 11.07 Å at 90° (1.22 nm²) that is 25 Å high.", "dft": "Plane-wave PAW DFT, with a cutoff of 570 eV (around which the plane waves fade out), a 2×2 mesh of k-points shifted from Γ by 0.5 and 0.5 of a step, Gaussian smearing of 0.01 eV and a dipole correction. Each gas is one molecule in a box, at the same cutoff. Structures were converged on r²SCAN+rVV10's own forces, to 0.03 eV/Å unless a doubt says otherwise, by our optimiser, in which a learned potential only chooses the next point. Each energy is then a single point with a search for lower electronic states, magnetic ones included. The values in HSE06-D3(BJ), rev-vdW-DF2 and RPBE are such single points on r²SCAN+rVV10's structures, and not those methods' own minima or saddles. RPBE has no dispersion term, so can put a state that dispersion binds, as it does a large adsorbed molecule, far too high.", "search": "Paths were searched with the potential PET-MAD (PET-MAD-S 1.6, learned from r²SCAN without spin), with D3(BJ) added. From 1 choice of reacting atoms it relaxed 96 poses with the bonds half made, tried to climb from 3 of them to saddles, and drove the bonds from 10 other starts, and found 5 paths, repeats included. The lowest paths, if any, were then tried in DFT. A lower path, or another reaction altogether, may exist. Any barrier between the gas and the path's start wasn't searched for in DFT. Beside those counts, a second search from 23 new starts, with another learned potential, offered DFT no further path. Paths that begin after some other reaction were refused. The lowest product was also sought by a second search, from new starts. Products with no other broken bond were also sought from every side of the bond. The searches for paths gave DFT none of this step. In a further try DFT led the etchant to the bond along 5 open lines, which PET-MAD had helped to choose. On a line, one of the etchant's atoms was held near points 0.2 Å apart while the rest relaxed roughly, and was then let go. Saddles were sought freely from the humps of any line that ended as asked. Of 5 starts, 5 gave the step's new bonds with no other change, and none took the etchant to another atom or bond. The path that is given came from that try.", "clusters": "A value “on a cluster” is the slab's in HSE06-D3(BJ), plus the named method's less HSE06-D3(BJ)'s on H13F2Ge5Si4, which is cut from each structure around the reacting atoms, with H on its 12 cut bonds. A gas is its own cluster. Those runs are the DFT code's, all-electron and scalar-relativistic, with the functionals in x2c-TZVPPall with added diffuse functions, and with no counterpoise correction. Whatever the cluster leaves out, such as most of a molecule's binding by dispersion, stays the hybrid's. As a test of the cut, the change from r²SCAN+rVV10 to HSE06-D3(BJ) in the reaction energy differs by 0.04 eV between cluster and slab, or 2% of that value.", "zero_point_terms": "They are harmonic, from the vibrations of 9 atoms at and around the reacting bonds, with all the others held.", "warnings": "The optimiser's points go through the program's interface for dynamics, which can warn of a trajectory's energy whenever the search jumps to an unrelated structure. A real change of electronic state at a given structure shows against its single point, and is then listed as a doubt."}, "known_errors": ["For five abstractions of H from silanes and germane by H or Br atoms in the gas, whose measured activation energies are 0.03 to 0.22 eV, r²SCAN+rVV10 and HSE06-D3(BJ) gave no barrier, and CCSD(T) on r²SCAN+rVV10's paths was 67% too low, so all missed our mark. The highest step of one atom's removal didn't predict the measured activation energies of eight whole etches of Si and SiO₂, and missed our mark. Three of those, all by halogens or their atoms, had a stage for which no path to a stable product was found, and the other five were off by 0.8 eV on average (about 80%).", "In a random 44 steps with a whole barrier, a harder search from another seed moved that by a mean 0.04 eV (3%), and lowered no highest saddle by over 0.05 eV, but in two it found only a barrier 0.3 or 0.5 eV (5 or 48%) higher. Of eight with a partial or stray path, it lowered one by 1.05 eV (75% of those barriers' mean). Of 11 with no barrier, it gave a saddle in one. ", "Energies are electronic ones, extrapolated to no smearing, with no zero-point, thermal or entropy terms and no spin–orbit coupling. They hold for this slab and coverage, and the slab's size wasn't varied for this case."], "doubts": ["Semilocal DFT spreads an unpaired electron too widely, which usually lowers a radical's barriers, and can remove them.", "The alloy is one random arrangement, with each layer half Ge and every dimer Si–Ge, whereas Ge gathers at a real face."], "reacting_bonds": {"mechanism_searched": "The radical binds to the reacting Si atom, and the bond parts. An attack on the bond's other atom is another step.", "site_and_mechanism": "directly", "bonds_to_form": ["Si49–H81"], "bonds_to_break": ["Si49–Ge52"]}, "outcome": "No barrier was found along this path. DFT followed it to the reacted state. It starts 0.03 eV below the reactants apart, with the gas's nearest atom 2.7 Å from one of the surface's. The etchant was led in along one line, and was let go 1.9 Å from the atom at which it was aimed. From any point to a later one the energy rose by no more than 0.01 eV. A free etchant may well be drawn to another atom first.", "values": [{"quantity": "barrier from the path's start to its end", "definition": "No saddle was found, in r²SCAN+rVV10. The other methods didn't test that.", "eV": {"r²SCAN+rVV10": 0.0}}, {"quantity": "reaction energy", "definition": "The energy of the path's end less that of the reactants apart. It's negative where the step releases energy. The product is the minimum in which this path ends, and may not be the lowest.", "eV": {"r²SCAN+rVV10": -1.93, "HSE06-D3(BJ)": -1.78, "rev-vdW-DF2": -2.05, "RPBE": -1.6, "ωB97M-V on a cluster": -1.95}, "agreement": "The slab's 3 methods with dispersion agree on the sign, and span 0.27 eV, or 14% of r²SCAN+rVV10's value. RPBE, without dispersion, has the same sign as r²SCAN+rVV10.", "zero_point_term_to_add_eV": {"r²SCAN+rVV10": 0.2}}], "notes": ["A separate search over sites and conformers found no product of this equation alone that lies more than 0.05 eV below this path's."], "states": {"about": "All of these are r²SCAN+rVV10's, unless a key names another method. An atom's number is its place in the cell, and a bonded neighbour is any atom within about 1.3 times the sum of the covalent radii, which at a saddle can be a mere contact. Energies count from the surface before the step, with any arriving gas far away. Stiff vibrations are the harmonic ones above 1300 cm⁻¹, of the atoms around the reacting bonds alone. Bader's charges are left out where their basins were doubtful, and on a slab with covalent bonds between like atoms, where their signs can mislead. Löwdin's are on another scale, and are too positive by the electrons that their orbitals miss, as their mean shows. Atoms' moments are Hirshfeld's. A slab's gap and edges are those of the whole thin slab at its k-points, surface states and underside included, so they aren't the material's own. Those points omit Γ, so they can overstate even the slab's gap, and serve only to compare states. The dipole is the whole cell's, and is positive where its positive end is on top.", "in_order": [{"state": "the surface before the step", "is": "a minimum", "lengths_Å": {"Si49–Ge52": 2.47}, "bonded_neighbours_Å": {"Si49": "F73 1.59, Si42 2.36, Ge41 2.39, Ge52 2.47", "Ge52": "F76 1.74, Ge44 2.44, Ge45 2.45, Si49 2.47"}, "loewdin_charges_e": {"Si49": 0.76, "Ge52": 0.58, "mean of all atoms": 0.04}, "gap_eV": {"r²SCAN+rVV10": 1.4, "HSE06-D3(BJ)": 1.82}, "band_edges_from_the_vacuum_eV": {"r²SCAN+rVV10": {"highest_filled": -7.02, "lowest_empty": -5.61}, "HSE06-D3(BJ)": {"highest_filled": -7.36, "lowest_empty": -5.54}}, "dipole_e_Å": -1.38}, {"state": "the arriving gas", "is": "an atom of H", "bonded_neighbours_Å": {"H81": "none"}, "loewdin_charges_e": {"H81": 0.0, "mean of all atoms": 0.0}, "moments_muB": {"molecule": 1.0, "H81": 1.0}}, {"state": "the path's start", "is": "no minimum, but the outer end of the line along which the etchant was led", "energy_eV": -0.03, "lengths_Å": {"Si49–H81": 4.14, "Si49–Ge52": 2.47}}, {"state": "the path's end", "is": "a minimum", "energy_eV": -1.93, "lengths_Å": {"Si49–H81": 1.48, "Si49–Ge52": 4.1}, "stiff_vibrations_per_cm": [2205], "bonded_neighbours_Å": {"Si49": "H81 1.48, F73 1.61, Si42 2.35, Ge41 2.39", "Ge52": "F76 1.80, Ge44 2.47, Ge45 2.48", "H81": "Si49 1.48"}, "loewdin_charges_e": {"Si49": 0.85, "Ge52": 0.6, "H81": -0.05, "mean of all atoms": 0.04}, "moments_muB": {"cell": -1.0, "Ge52": -0.5}, "gap_eV": {"r²SCAN+rVV10": 0.89, "HSE06-D3(BJ)": 1.3}, "dipole_e_Å": -1.11}]}, "structures": {"about": "Positions in Å of the reacting groups and the atoms that hold them, with the vacuum along +z. The minima and saddles are r²SCAN+rVV10's. The slab is periodic in its plane, so two bonded atoms may be printed a cell apart.", "the path's start": "Ge41 4.21 4.11 13.96; Si42 6.96 6.85 13.84; Ge44 6.84 1.40 13.95; Ge45 9.67 4.22 13.86; Si49 6.05 5.10 15.12; Ge52 7.77 3.33 15.11; F73 5.70 5.53 16.62; F76 8.23 2.96 16.75; H81 4.52 7.22 18.34", "the path's end": "Ge41 4.19 4.14 13.96; Si42 6.94 6.89 13.82; Ge44 6.84 1.38 13.93; Ge45 9.68 4.23 13.85; Si49 5.55 5.62 15.23; Ge52 8.41 2.68 15.32; F73 6.49 4.72 16.19; F76 9.69 1.42 15.41; H81 4.71 6.50 16.08"}, "run_times": ["r²SCAN+rVV10 relaxation, with the learned potential PET-MAD choosing the steps, 8 runs (80 to 81 atoms): 42 to 1,038 s each on 16 vCPUs (AMD EPYC, Intel Xeon).", "r²SCAN+rVV10 single point, with a search for lower electronic states, 10 runs (80 to 81 atoms): 64 to 564 s each on 16 vCPUs (AMD EPYC, Intel Xeon).", "search for the step's paths with the learned potential PET-MAD and D3(BJ), 2 runs (81 atoms): 232 to 1,011 s each on 16 vCPUs (AMD EPYC).", "starts for a second search with the learned potential PET-MAD and D3(BJ), 2 runs (81 atoms): 132 to 183 s each on 8 vCPUs (AMD EPYC, Intel Xeon).", "searches for saddles and their ends with a learned potential, and not DFT, 2 runs (81 atoms): 37 to 61 s each on one shared H100.", "r²SCAN+rVV10 relaxation of a molecule in the DFT code, with the learned potential PET-MAD choosing the steps (1 atoms): 28 s on 8 vCPUs (AMD EPYC).", "r²SCAN+rVV10 single point of a molecule in the DFT code, with a search for lower electronic states (1 atoms): 33 s on 8 vCPUs (AMD EPYC).", "r²SCAN+rVV10 search for saddles and their ends in the DFT code, with the learned potential PET-MAD choosing the steps, 2 runs (81 atoms): 4,735 to 5,440 s each on 16 vCPUs (AMD EPYC, Intel Xeon).", "search for the lowest product with the learned potential PET-MAD and D3(BJ), 2 runs (81 atoms): 182 to 199 s each on 16 vCPUs (AMD EPYC).", "rev-vdW-DF2 single point of a molecule in the DFT code, with a search for lower electronic states (1 atoms): 14 s on 8 vCPUs (AMD EPYC).", "RPBE single point of a molecule in the DFT code, with a search for lower electronic states (1 atoms): 9 s on 8 vCPUs (AMD EPYC).", "HSE06-D3(BJ) single point of a molecule in the DFT code, with a search for lower electronic states (1 atoms): 10 s on 8 vCPUs (AMD EPYC).", "rev-vdW-DF2 single point, with a search for lower electronic states, 4 runs (80 to 81 atoms): 61 to 402 s each on 16 vCPUs (AMD EPYC, Intel Xeon).", "RPBE single point, with a search for lower electronic states, 4 runs (80 to 81 atoms): 67 to 317 s each on 16 vCPUs (AMD EPYC, Intel Xeon, Intel Xeon 6975P-C).", "HSE06-D3(BJ) single point, with a search for lower electronic states, 2 runs (80 to 81 atoms): 20 to 24 s each on one H200.", "r²SCAN+rVV10 force constants by finite differences in the DFT code, 5 runs (80 to 81 atoms): 487 to 2,326 s each on 16 vCPUs (AMD EPYC, Intel Xeon).", "r²SCAN+rVV10 force constants by finite differences in the DFT code (1 atoms): 32 s on 8 vCPUs (AMD EPYC).", "HSE06-D3(BJ) single point, with a search for lower electronic states, 2 runs (81 atoms): 607 to 746 s each on 16 vCPUs (AMD EPYC).", "search for open lines to the bond with the learned potential PET-MAD and D3(BJ) (81 atoms): 374 s on 16 vCPUs (AMD EPYC).", "r²SCAN+rVV10 search for a direct attack in the DFT code, with the learned potential PET-MAD choosing the steps, 5 runs (81 atoms): 1,154 to 3,153 s each on 16 vCPUs (AMD EPYC, Intel Xeon).", "first guesses at the step's saddles with the learned potential PET-MAD and D3(BJ) (81 atoms): 188 s on 16 vCPUs (Intel Xeon).", "relaxations with a learned potential, and not DFT (81 atoms): 32 s on one shared H100.", "checks of the proposed structures with the learned potential PET-MAD and D3(BJ) (81 atoms): 19 s on 8 vCPUs (AMD EPYC).", "search for an intact product with the learned potential PET-MAD and D3(BJ) (81 atoms): 456 s on 16 vCPUs (AMD EPYC).", "single points of a molecule or a capped cluster in HSE06-D3(BJ), ωB97M-V, r²SCAN+rVV10, in a triple-zeta basis, in the DFT code, 3 runs (1 to 24 atoms): 4 to 191 s each on 8 vCPUs (AMD EPYC, Intel Xeon)."]}